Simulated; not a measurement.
{"formula": "C12H24AgI3S6", "space_group": "C2/m", "property": "band gap", "method": {"name": "HSE06, without phonons or spin–orbit coupling, but for the values that name the coupling", "program": "dft", "known_error": ""}, "notes": ["HSE06's band edges were sought on its k-mesh, at points where the ground state's bands lie at or near their edges, and where its own levels pointed to a narrower gap. So a place that symmetry doesn't fix is usually taken from those bands, and is only rough.", "The change that spin–orbit coupling makes to the gap is from HSE06 made self-consistent with it.", "Coordinates of k are in the reciprocal axes of the conventional cell."], "values": {"band_gap_eV": 2.03, "gap_type": "indirect", "valence_top_at": "zone-boundary point k = (1, 0, −0.5)", "conduction_bottom_at": "zone-boundary point k = (1, 0, 0)", "least_direct_gap_eV": 2.06, "least_direct_gap_at": "near k = (0.67, 0, 0.33)", "band_gap_with_spin_orbit_eV": 2.06, "gap_type_with_spin_orbit": "indirect, but nearly direct", "least_direct_gap_with_spin_orbit_eV": 2.08}, "structure": {"cell": {"a": 18.493, "b": 11.673, "c": 5.161, "beta": 96.11}, "sites": [["Ag", "2a", 0, 0, 0], ["C", "8j", 0.0414, 0.2864, 0.0151], ["C", "8j", 0.1661, 0.158, 0.1852], ["C", "8j", 0.1796, 0.1218, 0.9105], ["H", "8j", 0.0621, 0.2684, 0.8286], ["H", "8j", 0.0625, 0.3694, 0.0845], ["H", "8j", 0.1659, 0.1915, 0.772], ["H", "8j", 0.1876, 0.0946, 0.3287], ["H", "8j", 0.1951, 0.2384, 0.2325], ["H", "8j", 0.2375, 0.103, 0.9083], ["S", "4i", 0.1294, 0, 0.7667], ["S", "8j", 0.0729, 0.1771, 0.2512], ["I", "2d", 0, 0.5, 0.5], ["I", "4i", 0.3409, 0, 0.4566]], "relaxed_in": "r²SCAN+rVV10", "starting_structure": "a measured one from the Crystallography Open Database"}, "ground_state": {"method": "r²SCAN+rVV10", "program": "dft", "energy_above_hull_meV_per_atom": 60, "band_gap_eV": 1.16, "band_gap_with_spin_orbit_eV": 1.19, "magnetic_order": "none"}, "run_times": {"this_property": ["HSE06 single point with band energies (46 atoms, 36 k-points, bands at 6 k-points): 68 s on 32 vCPUs (Intel Xeon).", "HSE06 single point with band energies (46 atoms, 12 k-points, bands at 3 k-points): 59 s on 16 vCPUs (Intel Xeon).", "HSE06+SOC single point with band energies (46 atoms, 12 k-points, bands at 3 k-points): 6.5 min on 32 vCPUs (Intel Xeon).", "Together these used 4.4 vCPU-hours."]}}